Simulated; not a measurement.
{"formula": "PdSe", "space_group": "P4_2/mbc", "property": "relaxed structure and formation energy", "method": {"name": "r²SCAN", "program": "dft", "known_error": "On compounds other than oxides and halides in our tests, it missed measured formation enthalpies by 0.06 eV per atom and volumes by 1.6% on average. Its competing phases and elements may have used one too. Put on one zero, their energies agreed within 0.13 meV per atom in nine of ten, but about one magnetic run in fifty ended in another state."}, "notes": ["A learned potential took the relaxation's first steps, and DFT finished it. No distortion of lower symmetry was looked for, except any that an order of spins or orbitals brings, so the crystal may be unstable against one.", "The hull is built from a list of measured and predicted phases of these elements, in the same method. Most of those were relaxed by a learned potential and then loosely by DFT, which in a few left the potential's cell as it was.", "In our tests the cohesive energies of 22 transition metals missed by 0.4 eV per atom on average, and a compound carries its elements' errors in proportion.", "A label such as Pd1 counts that element's sites, in the structure's order.", "The formation energy is relative to fcc Pd (ferromagnetic in r²SCAN, unlike the real metal; the moments lower that metal by about 10 meV per Pd atom) and trigonal Se."], "caution": "Some of these results are doubtful; see the notes after them.", "structure": {"cell": {"a": 11.688, "c": 7.057}, "sites": [["Pd", "8g", 0.1128, 0.6128, 0.25], ["Pd", "8h", 0.0448, 0.1303, 0], ["Pd", "8h", 0.2314, 0.3578, 0], ["Se", "8g", 0.4036, 0.9036, 0.25], ["Se", "16i", 0.1103, 0.823, 0.2245]], "relaxed_in": "r²SCAN", "before_relaxation": {"source": "a measured one from the Crystallography Open Database", "space_group": "P4_2/mbc", "cell": {"a": 11.565, "c": 6.998}, "sites": [["Pd", "8g", 0.1126, 0.6126, 0.25], ["Pd", "8h", 0.0451, 0.1307, 0], ["Pd", "8h", 0.2318, 0.3578, 0], ["Se", "8g", 0.4033, 0.9033, 0.25], ["Se", "16i", 0.1101, 0.823, 0.2248]]}}, "values": {"formation_energy_eV_per_atom": -0.389, "energy_above_hull_meV_per_atom": 0, "cohesive_energy_eV_per_atom": 3.7, "band_gap_eV": 0.35, "gap_is_direct": false, "least_direct_gap_eV": 0.5, "density_g_per_cm3": 7.66, "volume_Å3_per_atom": 20.08, "magnetic_order": "none", "dimensions_of_bonding": 3, "is_polar": false, "nearest_neighbours_Å": {"Pd–Se": 2.43}, "neighbours": {"Pd1": "4 Se (2 at 2.45 and 2 at 2.46 Å) [PdSe₄ square, angles 81 to 94°]", "Pd2": "4 Se (2 at 2.47 and 2 at 2.49 Å) [PdSe₄ square, angles 80 to 102°]", "Pd3": "4 Se (2 at 2.43 and 2 at 2.47 Å) [PdSe₄ square, angles 80 to 93°]", "Se1": "4 Pd (2 at 2.43 and 2 at 2.45 Å)", "Se2": "4 Pd (1 at 2.46, 2 at 2.47 and 1 at 2.49 Å)"}, "shortest_distances_of_other_pairs_Å": {"Pd–Pd": 3.22}, "lowest_mixture_of_other_formulas": [{"formula": "Pd17Se15", "space_group": "Pm-3m", "share_of_atoms": 0.842, "formation_energy_eV_per_atom": -0.375, "structure_is_from": "the Materials Project"}, {"formula": "PdSe2", "space_group": "Pbca", "share_of_atoms": 0.158, "formation_energy_eV_per_atom": -0.325, "structure_is_from": "the Materials Project"}], "energy_above_that_mixture_meV_per_atom": -22}, "measured": ["Measured at 153 K: a = 11.565 Å and c = 6.998 Å (Zeitschrift für Kristallographie - New Crystal Structures 216, 485, 2001; COD 8101145). The relaxed volume is 3.0% larger. In the measured cell, the relaxed fractional coordinates put every atom within 0.01 Å of its measured place.", "Measured on PdSe (B34, P42/m): band gap 0.2 eV (polycrystal, thermal gap, n-type).", "Measured on PdSe (P42/m): density 7.8 g/cm³.", "Measured: volume 19.50 Å³/atom (153 K, diffraction)."], "notes_on_the_results": {"notes": ["With a gap as narrow as this crystal's, r²SCAN can put the wrong valley lowest, as it does in Ge.", "Through its 4 Se, each Pd shares an edge with 1 Pd, and corners with 10 Pd (Pd–Se–Pd 100 to 129°).", "Another structure of this formula, one from the Materials Project in space group P4_2/m, lies 1 meV per atom below the crystal, which counts as a tie, and has nearly the same volume.", "The relaxed crystal is itself among the listed phases, one from the Materials Project, and the Materials Project or the COD lists a sample in its space group.", "No moments survive from a start with parallel spins.", "The band gap is indirect, from Γ to a point near k = (0.47, 0, 0.5). The least direct gap lies at a point near k = (0.42, 0, 0.5). Here k is in the reciprocal axes of the conventional cell.", "In r²SCAN, a gap as narrow as this crystal's is often half the real one, or less."]}, "run_times": {"relaxation_and_ground_state": ["The learned potential PET-MAD, first guess at the structure, which DFT may not use (48 atoms): 14 s on 4 vCPUs (AMD EPYC).", "r²SCAN single point, 3 runs (48 atoms): from 94 s (12 k-points, spin-polarised) to 2.2 min (64 k-points) on 4 vCPUs (Intel Xeon 6975P-C), summing to 6.0 min.", "r²SCAN relaxation (48 atoms, 24 k-points, 5 steps): 2.0 min on 4 vCPUs (AMD EPYC 9R14).", "r²SCAN single point with band energies, 2 runs (48 atoms, 24 k-points): 1.9 min (bands at 13 k-points) and 2.3 min (bands at 25 k-points) on 4 vCPUs (Intel Xeon 6975P-C).", "r²SCAN single point with band energies (48 atoms, 24 k-points, bands at 16 k-points): 3 s on one H100 GPU.", "Together these used 50 vCPU-minutes and 3 s of an H100."]}}